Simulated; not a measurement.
{"material": "amorphous SiO₂/largely crystalline HfO₂ with an oxide layer of 75% Ga and 25% Sn", "family": "dipole layers between amorphous silica and largely crystalline hafnia", "design": {"dopant": "Ga", "codopant": "Sn", "share": 25}, "added_cations_1e14_per_cm2": {"Ga": 5.44, "Sn": 1.81}, "method": "Learned potentials made this structure. NEP89 quenched the two films, and PET-MAD relaxed them, and then, with every mass set to 25 u, melted the middle of the stack at 5000 K, held it at 3200 K for 4.5 ps, cooled it to 1400 K in 9 ps and then to 100 K, and relaxed it. r²SCAN at 500 eV (PAW, Γ point, dipole correction) then relaxed it for up to 12 steps, towards 0.12 eV/Å. Atoms tagged 0 stayed where the potentials put them, and those tagged 2 moved as one body. The undoped stacks' and crystalline oxides' values were calculated beforehand in the DFT code, with the same PAW files. A threshold shift is the vacuum step of a blank, which is the same stack with a layer of HfO₂, less this stack's.", "check_against_measurements": "This method missed its check: for six elements, differences between mean shifts were 0.32 V off, where 0.25 was allowed and predicting no change gives 0.44. That supports a large change's direction, and not its size. The other quantities are unchecked. No measured shift was compared for Ga. No measured shift was compared for Sn.", "limits": "There is no silicon channel, gate metal or fixed charge, and the layer was put at the interface by hand. The potentials have no explicit long-range electrostatics. PET-MAD's energies favour large dipoles more than r²SCAN's do, so it probably exaggerates differences between layers. The slab's free faces can set its gap. The melt's height is fixed by an assumed volume for each oxide, which the added thickness mostly repeats.", "note": "This is one small glass. Its step scatters from glass to glass by 0.6 to 1.2 V, depending on the layer, so only the mean of many is a prediction. A state's shares are as the DFT code divides it among the atoms, and another division would give other shares.", "zero_of_the_shifts": "The blank only adds HfO₂ to HfO₂, which should shift nothing, yet its vacuum step lies 0.26 ± 0.05 V from that of the stack with no layer, for an unknown cause. So the zero of these shifts is unsure by about that much, and those from the blank were mostly more negative than the measured ones.", "threshold_shift_of_all_cells_V": {"mean": 0.078, "standard_error": 0.067, "cells": 119, "mean_from_the_stack_with_no_layer": 0.344}, "r2SCAN": {"vacuum_step_hafnia_less_silica_eV": -0.065, "slab_gap_eV": 1.254, "highest_filled_state_shares": {"O": 0.96, "Si": 0.0, "Hf": 0.04, "Ga": 0.0, "Sn": 0.0}, "lowest_empty_state_shares": {"O": 0.54, "Si": 0.02, "Hf": 0.04, "Ga": 0.04, "Sn": 0.37}, "threshold_shift_V": -1.106, "largest_force_left_eV_per_angstrom": 0.309, "dopants": {"Ga": {"effective_coordination_number": 3.97, "oxygen_bond_angstrom": 1.891, "share_of_its_oxygens_on_Si": 0.5, "share_of_its_oxygens_on_Hf": 0.45}, "Sn": {"effective_coordination_number": 4.8, "oxygen_bond_angstrom": 2.046, "share_of_its_oxygens_on_Si": 0.22, "share_of_its_oxygens_on_Hf": 0.56}}, "Si_O_Si_bridges": 41, "oxygens_on_one_Si": 14, "O_O_bonds": 0}, "structure_from_the_learned_potentials": {"cell_angstrom": [10.5, 10.5, 29.0], "elements": "O O O O O Si Si O O O O O O O Si O O Si O O O Si Si Si Si O O Si O O O Si O Si O O O O O O O Si O O O Si O Si O O Si Si O O Si O Si O O Si Si O O O Si O Si O O Si O Si Hf Hf Hf Hf Hf O O O O Hf O O Hf O Hf Hf Hf O O O O Hf O Hf O O O O O O O O O O O O O O O Hf Hf O Hf O Hf O O O Hf O Hf O O O O Hf O Hf O Hf Hf Hf O O O O O O O O O Hf O Ga Ga O O O Ga O O Ga O Ga O O O Sn O O Ga O Sn", "tags": "111011110011111000011110100010110000011011011000010000010010110001100001212121212122212122111222111222212211211212212212111122111111212212212211111111111111111111111", "positions_angstrom": [[0.672, 0.059, 12.218], [2.415, 4.507, 9.987], [1.529, 2.2, 10.78], [6.349, 4.383, 5.832], [7.002, 8.952, 9.385], [3.209, 7.665, 12.04], [8.097, 9.179, 17.177], [4.721, 7.535, 11.441], [3.03, 7.819, 6.185], [0.044, 4.913, 8.563], [10.468, 0.416, 9.802], [8.073, 4.39, 11.73], [8.032, 10.121, 11.643], [5.72, 5.191, 11.524], [9.775, 9.018, 14.58], [4.617, 9.996, 6.353], [5.6, 1.878, 5.839], [1.66, 4.864, 8.619], [2.139, 3.711, 7.587], [2.596, 6.403, 12.812], [7.302, 7.511, 11.519], [6.59, 3.814, 11.472], [2.474, 8.965, 9.492], [7.954, 4.515, 6.097], [5.99, 6.677, 10.962], [3.749, 8.804, 8.534], [10.024, 2.492, 7.518], [2.183, 3.877, 5.966], [6.482, 3.02, 10.037], [4.959, 3.397, 7.912], [2.545, 10.387, 10.26], [9.474, 3.589, 11.529], [3.728, 3.622, 5.536], [8.817, 10.15, 6.233], [9.662, 0.844, 5.501], [1.021, 2.878, 5.371], [1.15, 9.013, 8.531], [6.088, 2.786, 12.582], [6.253, 6.5, 9.36], [2.187, 6.271, 8.024], [0.184, 4.583, 11.837], [2.867, 3.102, 10.735], [5.723, 0.973, 8.311], [9.434, 8.52, 10.033], [2.329, 7.877, 10.67], [6.803, 7.678, 8.384], [1.872, 5.429, 5.557], [10.202, 9.527, 9.015], [5.679, 7.827, 7.215], [3.17, 3.59, 12.216], [5.149, 3.364, 6.284], [10.038, 2.383, 5.89], [9.385, 9.998, 7.734], [8.171, 4.303, 7.712], [5.798, 0.552, 6.729], [4.02, 2.259, 10.005], [9.48, 3.697, 8.46], [8.848, 3.365, 5.35], [9.399, 2.306, 12.514], [4.233, 8.568, 7.02], [7.968, 8.809, 10.732], [9.348, 3.133, 9.949], [7.244, 10.468, 6.35], [8.555, 5.945, 5.58], [9.135, 7.288, 6.299], [9.031, 8.049, 13.485], [5.343, 2.368, 9.096], [8.223, 7.359, 7.658], [0.26, 7.228, 6.477], [1.817, 6.752, 6.513], [8.934, 8.699, 5.498], [1.216, 0.627, 10.82], [0.934, 1.361, 23.213], [4.77, 4.921, 19.355], [3.529, 3.111, 22.128], [2.326, 6.714, 18.338], [8.777, 6.611, 22.105], [8.924, 5.03, 17.557], [2.412, 4.86, 21.833], [3.504, 6.394, 19.989], [7.657, 4.862, 21.82], [5.334, 7.551, 16.575], [4.899, 3.115, 23.602], [7.342, 10.105, 23.638], [6.194, 1.359, 23.224], [1.776, 4.246, 14.324], [3.53, 6.613, 22.126], [8.631, 1.319, 19.064], [8.775, 10.111, 22.104], [2.086, 3.108, 23.65], [8.911, 8.17, 18.073], [0.738, 6.356, 19.477], [1.41, 8.62, 18.505], [6.194, 4.861, 23.222], [10.144, 3.11, 23.58], [0.938, 4.858, 23.215], [6.582, 0.953, 15.124], [9.278, 10.092, 19.954], [1.257, 5.719, 16.681], [4.939, 1.367, 21.643], [4.939, 8.361, 21.642], [7.343, 6.611, 23.636], [2.084, 6.611, 23.642], [10.189, 2.869, 15.657], [7.658, 8.36, 21.818], [10.186, 1.364, 21.624], [5.96, 3.454, 18.581], [2.354, 2.966, 16.341], [10.187, 8.365, 21.625], [8.837, 3.139, 20.004], [3.491, 6.903, 15.609], [6.195, 8.358, 23.22], [7.024, 4.433, 16.99], [7.342, 3.112, 23.638], [0.938, 8.362, 23.213], [4.034, 1.302, 17.81], [3.527, 10.114, 22.125], [4.898, 10.114, 23.597], [3.598, 9.625, 15.965], [2.083, 10.111, 23.646], [3.0, 4.893, 15.753], [3.87, 8.039, 17.976], [5.073, 1.479, 19.491], [6.838, 0.748, 19.294], [10.145, 6.612, 23.58], [4.898, 6.612, 23.602], [5.835, 5.964, 17.922], [10.155, 8.24, 19.532], [9.438, 0.139, 14.34], [2.997, 9.957, 18.088], [4.902, 4.166, 15.604], [9.765, 4.913, 19.512], [8.775, 3.112, 22.105], [2.338, 2.586, 18.25], [2.411, 1.363, 21.83], [10.186, 4.859, 21.627], [3.82, 10.347, 19.895], [2.413, 8.364, 21.832], [4.937, 4.866, 21.642], [8.123, 2.564, 17.454], [10.142, 10.117, 23.579], [7.658, 1.36, 21.827], [3.335, 4.845, 17.91], [8.481, 1.732, 15.692], [3.67, 3.088, 19.92], [2.594, 8.439, 14.833], [9.4, 0.504, 12.45], [0.78, 8.72, 15.015], [1.493, 0.845, 18.245], [6.848, 6.39, 15.618], [0.032, 4.314, 16.747], [8.575, 8.681, 15.694], [7.378, 3.431, 15.216], [7.446, 7.675, 14.412], [8.838, 6.607, 20.065], [5.035, 10.317, 14.882], [4.114, 1.342, 14.332], [8.708, 0.204, 17.21], [5.812, 8.603, 14.677], [5.59, 2.677, 14.451], [3.202, 8.838, 13.165], [6.505, 9.027, 17.291], [1.808, 4.817, 12.567], [0.619, 3.686, 18.484], [1.615, 2.087, 14.544]]}, "structure_after_r2SCAN": {"cell_angstrom": [10.5, 10.5, 29.0], "elements": "O O O O O Si Si O O O O O O O Si O O Si O O O Si Si Si Si O O Si O O O Si O Si O O O O O O O Si O O O Si O Si O O Si Si O O Si O Si O O Si Si O O O Si O Si O O Si O Si Hf Hf Hf Hf Hf O O O O Hf O O Hf O Hf Hf Hf O O O O Hf O Hf O O O O O O O O O O O O O O O Hf Hf O Hf O Hf O O O Hf O Hf O O O O Hf O Hf O Hf Hf Hf O O O O O O O O O Hf O Ga Ga O O O Ga O O Ga O Ga O O O Sn O O Ga O Sn", "tags": "111011110011111000011110100010110000011011011000010000010010110001100001212121212122212122111222111222212211211212212212111122111111212212212211111111111111111111111", "positions_angstrom": [[1.066, 0.595, 12.512], [2.461, 4.58, 9.978], [1.546, 2.237, 10.456], [6.349, 4.383, 5.832], [6.963, 8.925, 9.398], [3.197, 7.494, 11.972], [8.15, 8.489, 16.996], [4.646, 7.301, 11.307], [3.03, 7.819, 6.185], [0.044, 4.913, 8.563], [10.489, 0.183, 10.207], [7.981, 4.165, 11.898], [8.069, 9.912, 11.654], [5.686, 5.022, 11.437], [9.7, 8.402, 14.308], [4.617, 9.996, 6.353], [5.6, 1.878, 5.839], [1.66, 4.864, 8.619], [2.139, 3.711, 7.587], [2.416, 6.32, 12.779], [7.241, 7.352, 11.415], [6.516, 3.623, 11.493], [2.479, 8.95, 9.494], [7.954, 4.515, 6.097], [5.962, 6.495, 10.854], [3.749, 8.804, 8.534], [10.024, 2.492, 7.518], [2.183, 3.877, 5.966], [6.546, 2.924, 10.012], [4.959, 3.397, 7.912], [2.597, 10.349, 10.323], [9.394, 3.453, 11.535], [3.728, 3.622, 5.536], [8.817, 10.15, 6.233], [9.662, 0.844, 5.501], [1.021, 2.878, 5.371], [1.15, 9.013, 8.531], [5.866, 2.543, 12.465], [6.244, 6.417, 9.26], [2.187, 6.271, 8.024], [0.101, 4.445, 11.859], [2.893, 3.135, 10.613], [5.723, 0.973, 8.311], [9.412, 8.432, 9.939], [2.272, 7.871, 10.678], [6.803, 7.678, 8.384], [1.872, 5.429, 5.557], [10.202, 9.527, 9.015], [5.679, 7.827, 7.215], [3.115, 3.482, 12.14], [5.149, 3.364, 6.284], [10.038, 2.383, 5.89], [9.385, 9.998, 7.734], [8.171, 4.303, 7.712], [5.798, 0.552, 6.729], [4.051, 2.254, 9.972], [9.48, 3.697, 8.46], [8.848, 3.365, 5.35], [9.37, 2.082, 12.397], [4.233, 8.568, 7.02], [7.958, 8.65, 10.691], [9.296, 3.112, 9.935], [7.244, 10.468, 6.35], [8.555, 5.945, 5.58], [9.135, 7.288, 6.299], [8.97, 7.393, 13.268], [5.374, 2.362, 9.069], [8.223, 7.359, 7.658], [0.26, 7.228, 6.477], [1.817, 6.752, 6.513], [8.934, 8.699, 5.498], [1.381, 0.725, 10.89], [0.897, 0.667, 23.032], [4.79, 4.207, 19.224], [3.492, 2.417, 21.947], [2.311, 6.047, 18.243], [8.74, 5.917, 21.924], [8.936, 4.36, 17.315], [2.375, 4.166, 21.652], [3.53, 5.706, 19.788], [7.62, 4.168, 21.639], [5.374, 6.87, 16.472], [4.862, 2.421, 23.42], [7.304, 9.411, 23.457], [6.156, 0.665, 23.043], [1.705, 3.703, 14.175], [3.492, 5.919, 21.944], [8.661, 0.644, 18.909], [8.738, 9.417, 21.923], [2.049, 2.415, 23.468], [9.108, 7.473, 17.716], [0.73, 5.659, 19.339], [1.418, 7.939, 18.404], [6.157, 4.167, 23.04], [10.107, 2.417, 23.399], [0.901, 4.164, 23.034], [6.153, 0.24, 14.712], [9.207, 9.369, 19.727], [1.215, 5.024, 16.526], [4.902, 0.673, 21.462], [4.902, 7.667, 21.46], [7.306, 5.917, 23.455], [2.047, 5.917, 23.461], [10.294, 2.05, 15.304], [7.621, 7.666, 21.636], [10.149, 0.67, 21.442], [5.996, 2.812, 18.352], [2.309, 2.274, 16.112], [10.15, 7.671, 21.444], [8.803, 2.471, 19.811], [3.455, 6.242, 15.403], [6.158, 7.664, 23.039], [7.021, 3.795, 16.804], [7.305, 2.418, 23.457], [0.901, 7.668, 23.032], [3.996, 0.644, 17.638], [3.49, 9.42, 21.943], [4.861, 9.42, 23.415], [3.372, 9.082, 15.762], [2.046, 9.418, 23.464], [2.986, 4.287, 15.701], [3.842, 7.383, 17.725], [5.048, 0.756, 19.342], [6.837, 0.148, 19.028], [10.108, 5.918, 23.398], [4.861, 5.919, 23.42], [5.825, 5.285, 17.745], [10.124, 7.542, 19.368], [9.505, -0.439, 14.053], [2.941, 9.288, 17.921], [4.85, 3.525, 15.46], [9.753, 4.231, 19.353], [8.738, 2.418, 21.924], [2.335, 1.894, 18.082], [2.374, 0.669, 21.649], [10.149, 4.165, 21.446], [3.82, 9.639, 19.691], [2.376, 7.671, 21.651], [4.9, 4.172, 21.461], [8.31, 1.926, 17.218], [10.105, 9.423, 23.397], [7.62, 0.666, 21.646], [3.317, 4.156, 17.741], [8.445, 1.042, 15.514], [3.668, 2.407, 19.716], [2.506, 7.734, 14.715], [9.475, 0.313, 12.311], [0.713, 8.086, 14.708], [1.448, 0.188, 18.092], [6.874, 5.687, 15.437], [0.003, 3.578, 16.564], [8.483, 8.174, 15.417], [7.261, 2.615, 15.065], [7.389, 7.022, 14.252], [8.797, 5.92, 19.833], [4.689, 9.549, 14.489], [3.62, 0.936, 14.029], [8.656, -0.455, 17.013], [5.726, 7.886, 14.553], [5.394, 2.049, 14.279], [3.349, 8.593, 13.195], [6.581, 8.259, 17.2], [1.726, 4.651, 12.564], [0.586, 2.969, 18.264], [1.704, 1.673, 14.281]]}, "run_times": ["melt and quench of 2 cells with the learned potential PET-MAD, 64 runs (165 atoms): 4,170 to 7,216 s each on 4 vCPUs (AMD EPYC).", "r²SCAN relaxation, 128 runs (165 atoms): 129 to 1,462 s each on 16 vCPUs (AMD EPYC, Intel Xeon).", "HSE06 single point, 4 runs (165 atoms): 573 to 1,313 s each on 16 vCPUs (AMD EPYC, Intel Xeon)."]}